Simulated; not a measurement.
{"formula": "Y4AlTe", "space_group": "Pnma", "property": "electric field gradients and quadrupole couplings", "method": {"name": "r²SCAN", "program": "dft", "known_error": "In our tests on 74 crystals, none a known magnet or with a U, 83 quadrupole couplings lay typically 10% from the measured ones, but small ones can be far off, and in four salts with nearly degenerate d orbitals Fe's Mössbauer splittings were mostly 1.6 to 3 times too large."}, "notes": ["The gradients are for atoms at rest. Vzz is the tensor's principal value of largest size. A coupling is the size of eQVzz/h, for the isotope's tabulated quadrupole moment Q (Stone, IAEA, INDC(NDS)-0833, 2021). A site's number counts its element's sites in the structure's order.", "Spin–orbit coupling is left out, which can move the gradients at and beside Te. In our tests it moved some heavy elements' by next to nothing, and Bi's in Bi₂Se₃ by over half.", "The gradients are those of the magnetic state, whose order, uneven filling of the orbitals or slight distortion can give a site a gradient or an asymmetry that the structure's symmetry forbids. Where it makes a site's atoms differ, the largest is given. An NQR line leaves out the hyperfine field of that order, which would split it."], "caution": "Some of these results are doubtful; see the notes after them.", "structure": {"cell": {"a": 7.478, "b": 4.566, "c": 20.548}, "sites": [["Y", "4c", 0.0374, 0.25, 0.0723], ["Y", "4c", 0.08, 0.25, 0.7873], ["Y", "4c", 0.0838, 0.25, 0.3582], ["Y", "4c", 0.1392, 0.25, 0.5295], ["Al", "4c", 0.2265, 0.25, 0.9295], ["Te", "4c", 0.2145, 0.25, 0.2115]], "relaxed_in": "r²SCAN", "starting_structure": "a calculated one from the Alexandria database"}, "values": {"sites": {"Y1": {"Vzz_1e21_V_per_m2": -3.16, "asymmetry": 0.1}, "Y2": {"Vzz_1e21_V_per_m2": -6.15, "asymmetry": 0.38}, "Y3": {"Vzz_1e21_V_per_m2": -2.39, "asymmetry": 0.19}, "Y4": {"Vzz_1e21_V_per_m2": 10.2, "asymmetry": 0.32}, "Al": {"Vzz_1e21_V_per_m2": -1.41, "asymmetry": 0.74, "Vzz_axis": "along b", "isotope": "27Al", "quadrupole_coupling_size_MHz": 5.01, "highest_NQR_line_MHz": 1.38}, "Te": {"Vzz_1e21_V_per_m2": -5.72, "asymmetry": 0.41}}}, "ground_state": {"method": "r²SCAN", "program": "dft", "energy_above_hull_meV_per_atom": 79, "magnetic_order": "ferromagnetic", "kind_of_order_is_decided_in_this_method": false}, "notes_on_the_results": {"notes": ["By Löwdin's projections, Al's p orbital along the axis of Vzz holds 0.93 electrons, and the two across it 0.92 each on average. These counts move charge from anions to cations, so they compare only between sites with like neighbours, and to about 0.03 electron. In our tests an imbalance of under 0.2 electron followed the gradient poorly.", "At Y1, Y2, Y3, Y4 and Te, a coarser mesh of k-points may change the gradient by up to a quarter, or by 0.04 × 10²¹ V/m² where it is small.", "The remaining notes are on the crystal's structure and ground state.", "Started from a learned potential's guess instead, DFT relaxes the crystal into another form, with space group Pnma and 28.33 Å³ per atom, which is 18 meV per atom lower, and which the energy above the hull doesn't count.", "The magnetic order is undecided, since the lowest states are too close to rank with confidence. DFT often gives a metal weak moments that the real one lacks, so this one's may not be real."]}, "run_times": {"this_property": ["r²SCAN single point with electric field gradients, 2 runs (24 atoms, spin-polarised): 64 s (140 k-points) and 5.5 min (280 k-points) on 16 vCPUs.", "r²SCAN single point (24 atoms, 144 k-points, spin-polarised): 3.5 min on 16 vCPUs (Intel Xeon).", "Together these used 2.7 vCPU-hours."]}}